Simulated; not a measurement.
{"formula": "EuTiO3Cl", "space_group": "C2/m", "property": "relaxed structure and formation energy", "method": {"name": "r²SCAN", "program": "dft", "known_error": "On oxides and halides in our tests, it missed measured formation enthalpies by 0.07 eV per atom and volumes by 1% on average. Its competing phases and elements may have used any of our builds. Put on one zero, their energies agreed within 0.13 meV per atom in nine of ten, but about one magnetic run in fifty ended in another state."}, "notes": ["A learned potential took the relaxation's first steps, and DFT finished it. No distortion of lower symmetry was looked for, except any that an order of spins or orbitals brings, so the crystal may be unstable against one.", "The hull is built from a list of measured and predicted phases of these elements, in the same method. Most of those were relaxed by a learned potential and then loosely by DFT, which in a few left the potential's cell as it was.", "In our tests the cohesive energies of 22 transition metals missed by 0.4 eV per atom on average, and a compound carries its elements' errors in proportion.", "A label such as O1 counts that element's sites, in the structure's order.", "Our list of phases has no other structure of this formula, so none was compared.", "r²SCAN puts Eu's filled 4f levels too high, which narrows the gap of a compound of divalent Eu or closes it, and its volume can be 5% too small. It also binds trivalent Eu too weakly, by about 0.6 eV for each Eu atom beyond its usual error, in our test against measurement.", "Beside the open 4f shell of trivalent Ce, Eu or Yb, the gap in r²SCAN usually opens at the 4f levels, and was 4 to 8 times too narrow in our tests on five oxides.", "r²SCAN can choose the wrong magnetic order, or give one to a crystal that really has none."], "caution": "Some of these results are doubtful; see the notes after them.", "values": {"formation_energy_eV_per_atom": -3.125, "energy_above_hull_meV_per_atom": 0, "cohesive_energy_eV_per_atom": 5.91, "band_gap_eV": 0.41, "gap_is_direct": false, "least_direct_gap_eV": 0.43, "density_g_per_cm3": 5.09, "volume_Å3_per_atom": 15.4, "magnetic_order": "ferromagnetic", "kind_of_order_is_decided_in_this_method": false, "net_moment_μB_per_formula_unit": 6.0, "dimensions_of_bonding": 3, "is_polar": false, "nearest_neighbours_Å": {"Ti–O": 1.84, "Eu–O": 2.2, "Eu–Cl": 2.94}, "neighbours": {"Eu": "4 O (2 at 2.20, 1 at 2.25 and 1 at 2.57 Å) and 4 Cl (3 at 2.94 and 1 at 3.12 Å) [distorted EuO₄Cl₄ triangular dodecahedron]", "Ti": "6 O at 1.84 to 2.11 Å [TiO₆ octahedron, uneven bonds, angles 79 to 103°]", "O1": "3 Ti (2 at 2.01 and 1 at 2.11 Å) and 1 Eu at 2.57 Å", "O2": "1 Ti at 1.87 Å and 2 Eu at 2.20 Å", "O3": "2 Ti at 1.84 and 2.04 Å and 1 Eu at 2.25 Å", "Cl": "4 Eu (3 at 2.94 and 1 at 3.12 Å)"}, "shortest_distances_of_other_pairs_Å": {"Ti–Ti": 3.0, "Eu–Ti": 3.39, "Eu–Eu": 3.9}, "lowest_mixture_of_other_formulas": [{"formula": "Eu2Ti2O7", "space_group": "Fd-3m", "share_of_atoms": 0.55, "formation_energy_eV_per_atom": -3.344, "structure_is_from": "the Materials Project"}, {"formula": "Eu2Cl5", "space_group": "C2/c", "share_of_atoms": 0.233, "formation_energy_eV_per_atom": -2.617, "structure_is_by_analogy": true}, {"formula": "TiO2", "space_group": "I4_1/amd", "share_of_atoms": 0.2, "formation_energy_eV_per_atom": -3.326, "structure_is_from": "the Materials Project"}, {"formula": "O2", "space_group": "C2/m", "share_of_atoms": 0.017, "formation_energy_eV_per_atom": -0.028, "structure_is_from": "the Materials Project"}], "energy_above_that_mixture_meV_per_atom": -10}, "structure": {"cell": {"a": 9.778, "b": 3.904, "c": 10.104, "beta": 106.62}, "sites": [["Eu", "4i", 0.2209, 0, 0.2043], ["Ti", "4i", 0.3803, 0, 0.5658], ["O", "4i", 0.168, 0, 0.4389], ["O", "4i", 0.3521, 0, 0.7411], ["O", "4i", 0.4233, 0, 0.3794], ["Cl", "4i", 0.112, 0, 0.9017]], "relaxed_in": "r²SCAN", "before_relaxation": {"source": "a calculated one from the Materials Project", "space_group": "C2/m", "cell": {"a": 9.863, "b": 3.929, "c": 10.298, "beta": 106.51}, "sites": [["Eu", "4i", 0.2206, 0, 0.2019], ["Ti", "4i", 0.3808, 0, 0.5646], ["O", "4i", 0.1669, 0, 0.4404], ["O", "4i", 0.3506, 0, 0.738], ["O", "4i", 0.4236, 0, 0.3807], ["Cl", "4i", 0.1119, 0, 0.9028]]}}, "notes_on_the_results": {"notes": ["Through its 4 O and 4 Cl, Eu shares edges with 5 Eu and 3 Ti, and corners with 4 Eu and 1 Ti. Through its 6 O, Ti shares edges with 3 Eu and 3 Ti, and corners with 1 Eu and 2 Ti (Ti–O–Ti 153°).", "The formation energy is relative to distorted bcc Eu (antiferromagnetic in r²SCAN), ω-Ti (lower in r²SCAN than its usual form), O₂ molecules and Cl₂ molecules.", "The TiO₂ in the mixture lies 14 meV per atom below its usual form, which is in space group P4_2/mnm (COD 9001681).", "The relaxed crystal is itself among the listed phases, one from the Materials Project, and the Materials Project or the COD lists a sample in its space group.", "Its Eu has a moment of about 6 μB, which marks it as trivalent, or nearly so. The real trivalent ion has no moment in its ground state, since its orbital moment, which is left out here, cancels its spin. r²SCAN also puts its one empty majority-spin 4f level at or just above the Fermi level, which closes any real gap or makes it far too narrow.", "The magnetic order is undecided, since the lowest states are too close to rank with confidence.", "The gap depends on the order: in r²SCAN and on the same k-points, another state, with opposed spins and no net moment, has a gap that is 0.06 eV wider.", "The band gap is indirect, from a point near k = (0, 0.2, 0.5) to a point near k = (0.16, 0, 0.13). Both edges of the gap belong to the majority spin. The least direct gap within one spin lies at Γ. Here k is in the reciprocal axes of the conventional cell."]}, "run_times": {"relaxation_and_ground_state": ["r²SCAN single point, 5 runs (12 atoms, spin-polarised): from 15 s to 27 s (both of those: 120 k-points, light settings) on 4 vCPUs (AMD EPYC), summing to 94 s.", "r²SCAN single point, 16 runs (spin-polarised): from 8 s (24 atoms, 60 k-points, light settings) to 70 s (48 atoms, 80 k-points) on 16 vCPUs (AMD EPYC), summing to 5.2 min.", "r²SCAN relaxation (12 atoms, 96 k-points, spin-polarised, 7 steps): 12 s on 16 vCPUs (AMD EPYC).", "r²SCAN single point with band energies, 2 runs (12 atoms, 320 k-points, spin-polarised): 21 s (bands at 43 k-points) and 58 s (bands at 219 k-points) on 16 vCPUs.", "Together these used 1.9 vCPU-hours."]}}